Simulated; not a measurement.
{"formula": "NaTiSe2", "space_group": "R-3m", "property": "altermagnetism and spin splitting", "method": {"name": "r²SCAN", "program": "dft", "known_error": "Its classing of a given order agreed with a second analysis for all 137 antiferromagnets in our tests, so it is as sure as the calculated order and structure."}, "notes": ["The remaining notes are on the crystal's structure and ground state.", "Without a U, r²SCAN can turn an insulating sulfide or selenide with moments into a metal, as r²SCAN did GaV₄S₈ in our tests, though most such metals had no gap in HSE06 either.", "r²SCAN can give a metal moments that are too large, or that the real one lacks, and can choose the wrong order."], "caution": "The crystal's structure or ground state is in some doubt; see the notes after the results.", "values": {"is_altermagnet": false, "largest_spin_moment_within_a_sphere_μB": 0.85}, "structure": {"cell": {"a": 3.766, "c": 20.724}, "sites": [["Na", "3a", 0, 0, 0], ["Ti", "3b", 0, 0, 0.5], ["Se", "6c", 0, 0, 0.2381]], "relaxed_in": "r²SCAN", "starting_structure": "a calculated one from the Materials Cloud three-dimensional crystals database, as copied in the data set Massive Atomic Diversity"}, "ground_state": {"method": "r²SCAN", "program": "dft", "energy_above_hull_meV_per_atom": 0, "magnetic_order": "antiferromagnetic", "kind_of_order_is_decided_in_this_method": false}, "notes_on_the_results": {"notes": ["In the calculated order, spins are parallel out to 6.52 Å, and opposed in all of the Ti–Ti pairs at 7.24 Å and in none at 7.53 Å. The real crystal's pattern can be another.", "It isn't an altermagnet, since a translation takes one spin's atoms to the other's, which makes the two spins' bands the same at every k-point. None of the orders that were searched is one.", "The remaining notes are on the crystal's structure and ground state.", "The magnetic order is undecided, since the lowest states are too close to rank with confidence.", "The Ti ions lie on a symmetry axis and, by a rough count from the net moment, may have their d level partly filled, and no run started from a Jahn–Teller distortion that alternates from ion to ion. So r²SCAN could have missed a gap that needs such a distortion, or an order of the orbitals or charges."]}}